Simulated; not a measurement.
{"material": "amorphous HoYO₃ on 4H-SiC", "family": "amorphous insulators on GaN and silicon carbide", "design": {"channel": "4H-SiC", "host": "Ho", "guest": "Y", "share": 0.5, "nitrogen": 0}, "what": "one cell of amorphous HoYO₃", "formula": "Ho20Y20O60", "method": "Quenched from the melt with the learned potential PET-MAD, which also gave the vibrations, and relaxed with its cell in r²SCAN (our DFT code). The gap with vibrations is from one snapshot, so its difference from the gap at rest is noisy. A gap is at Γ. It passes over one filled level for every 20 anions, and up to as many empty ones that are spread over fewer than ten atoms. The optical permittivity is from r²SCAN in VASP.", "check_against_measurements": {"summary": "Barriers for holes were compared with 18 photoemission values from three groups, mostly of simple oxides on GaN. A change of insulator within one group's values was 0.63 eV off, against 1.03 eV for predicting no change, but among the metal oxides alone it was hardly better than predicting no change. Barriers for electrons failed the same check (1.6 eV off, no better than no change), and oxynitrides, the interface's own dipole and the other properties are unchecked.", "properties": {"barrier for holes": {"bar": "missed, with an error in a change of 0.63 eV, where 0.5 was allowed and predicting no change gives 1.03", "least_change_taken_as_resolved": "0.65 eV"}}, "failed": {"barrier for electrons": "an error in a change of 1.63 eV, against a bar of 0.50 and 1.60 for predicting no change"}}, "known_limit": "Against 12 measured cases on GaN and SiC, ten of this method's conduction edges were within about 0.8 eV, as often high as low. MgO's was about 3 eV too low, and that of an oxide of Al and Ti 1.5 eV too high. So a change in the barrier for electrons between insulators was no better than predicting none. Where our DFT code holds a lanthanide's 4f shell in the core, it uses pslibrary's PAW files with an added f projector. That projector was set by agreement with VASP, so a repeat in VASP isn't wholly independent.", "caveats": ["The learned potential treated Ho as Y. DFT has Ho with its 4f shell in the core, so the edges leave out any 4f levels.", "By our own rule, a cell is partly crystallised if its cations' strongest Bragg peak is over half a perfect crystal's. Glassy ones have 0.15 to 0.4 of it, and some lie between.", "The hybrid's gaps of these glasses can miss those of real films by about 2 eV either way. Silica's is 9.9 eV against a measured 8.9 (Afanas'ev and Stesmans, 2000), and MgO's barriers on GaN are 2.3 eV for holes and 0.1 for electrons, against a measured 1.2 and 2.8 (Supardan and colleagues, 2019)."], "quench_ps": 13.8, "partly_crystallised": false, "density_g_cm3": 6.74, "optical_permittivity_zz": 3.75, "gap_ev": {"r2scan": 4.28, "hse06": 5.251, "dielectric_dependent_pbe0": 6.135, "dielectric_dependent_pbe0_with_vibrations": 5.907}, "cations": {"Ho": {"anions_around": 6.2, "median_bond_angstrom": 2.276}, "Y": {"anions_around": 6.25, "median_bond_angstrom": 2.293}}, "largest_force_left_ev_angstrom": 0.038, "structure_from_learned_potential": {"lattice_angstrom": [[11.475, 0.0, 0.0], [0.0, 11.475, 0.0], [0.0, 0.0, 11.475]], "sites_fractional": [["Ho", 0.9973, 0.1227, 0.4441], ["O", 0.5006, 0.312, 0.1462], ["O", 0.5929, 0.6555, 0.7821], ["Y", 0.4413, 0.1913, 0.8218], ["Ho", 0.4053, 0.9637, 0.0301], ["Y", 0.2375, 0.6424, 0.6081], ["Y", 0.1453, 0.4132, 0.2396], ["Ho", 0.8095, 0.8883, 0.3817], ["O", 0.0537, 0.5252, 0.9211], ["O", 0.6209, 0.5072, 0.5414], ["O", 0.6436, 0.8912, 0.697], ["Ho", 0.9114, 0.2138, 0.1826], ["O", 0.2071, 0.7924, 0.2855], ["Y", 0.524, 0.7633, 0.6037], ["O", 0.4349, 0.9044, 0.5206], ["Y", 0.939, 0.2908, 0.7112], ["Ho", 0.1187, 0.9405, 0.1857], ["O", 0.0735, 0.2138, 0.5935], ["Ho", 0.6711, 0.9888, 0.0777], ["Y", 0.9358, 0.0253, 0.9326], ["O", 0.563, 0.8236, 0.9907], ["O", 0.3078, 0.3453, 0.3773], ["Y", 0.9132, 0.4885, 0.0532], ["O", 0.5386, 0.5559, 0.0237], ["Y", 0.5945, 0.7055, 0.1467], ["Ho", 0.1799, 0.1932, 0.0112], ["O", 0.3877, 0.6461, 0.4864], ["O", 0.1237, 0.7634, 0.5094], ["Y", 0.7126, 0.2055, 0.395], ["Ho", 0.1951, 0.4256, 0.8088], ["Ho", 0.0066, 0.85, 0.6375], ["O", 0.2598, 0.3029, 0.1387], ["Y", 0.7381, 0.0443, 0.6439], ["O", 0.8947, 0.9747, 0.5416], ["Ho", 0.1598, 0.3697, 0.507], ["Ho", 0.3407, 0.6572, 0.2979], ["O", 0.8324, 0.1386, 0.7996], ["Ho", 0.6555, 0.3452, 0.6403], ["O", 0.8033, 0.2368, 0.5617], ["O", 0.4497, 0.791, 0.2271], ["Ho", 0.6706, 0.5069, 0.8795], ["O", 0.2957, 0.0486, 0.8773], ["O", 0.0491, 0.9693, 0.7957], ["O", 0.7573, 0.5999, 0.1887], ["O", 0.6353, 0.7762, 0.4347], ["Y", 0.643, 0.427, 0.1732], ["Y", 0.0422, 0.6902, 0.3516], ["O", 0.5905, 0.1595, 0.6895], ["O", 0.3134, 0.3072, 0.9069], ["O", 0.5567, 0.0921, 0.9459], ["O", 0.0845, 0.246, 0.8398], ["O", 0.0561, 0.8228, 0.0305], ["Y", 0.2159, 0.8622, 0.8157], ["O", 0.8515, 0.0907, 0.3206], ["O", 0.3044, 0.8018, 0.976], ["Y", 0.7096, 0.6096, 0.4035], ["Ho", 0.5249, 0.924, 0.3427], ["O", 0.2745, 0.0586, 0.1268], ["O", 0.1509, 0.5357, 0.4003], ["O", 0.1947, 0.9496, 0.6293], ["O", 0.0227, 0.3441, 0.1024], ["O", 0.0182, 0.607, 0.162], ["O", 0.8041, 0.426, 0.7532], ["O", 0.75, 0.3848, 0.0121], ["O", 0.8104, 0.891, 0.9749], ["O", 0.8207, 0.6273, 0.9332], ["Y", 0.4369, 0.6861, 0.8912], ["O", 0.1111, 0.7105, 0.751], ["Ho", 0.7012, 0.2215, 0.9146], ["Ho", 0.3798, 0.4269, 0.0459], ["O", 0.5335, 0.5469, 0.2974], ["Ho", 0.4466, 0.4517, 0.4626], ["O", 0.7713, 0.3272, 0.2641], ["Ho", 0.949, 0.5917, 0.7721], ["O", 0.7091, 0.855, 0.2106], ["O", 0.29, 0.4556, 0.6272], ["O", 0.8708, 0.7054, 0.4331], ["Y", 0.2489, 0.9138, 0.4523], ["O", 0.0442, 0.2867, 0.3508], ["O", 0.0499, 0.4517, 0.6711], ["Y", 0.8857, 0.7634, 0.1062], ["O", 0.2704, 0.5506, 0.1543], ["O", 0.1231, 0.0194, 0.3615], ["O", 0.2994, 0.5537, 0.9108], ["O", 0.5492, 0.2807, 0.4754], ["Y", 0.1626, 0.6555, 0.0254], ["O", 0.3588, 0.7496, 0.7256], ["O", 0.0334, 0.0875, 0.0828], ["Ho", 0.4652, 0.1088, 0.543], ["O", 0.3782, 0.0623, 0.3808], ["O", 0.519, 0.0379, 0.1839], ["Ho", 0.1761, 0.1137, 0.7197], ["O", 0.3403, 0.1838, 0.6608], ["O", 0.7959, 0.1291, 0.0498], ["O", 0.573, 0.3485, 0.8252], ["Y", 0.7226, 0.7898, 0.8335], ["O", 0.6474, 0.035, 0.4575], ["O", 0.9562, 0.8486, 0.2576], ["Y", 0.3796, 0.1897, 0.2412], ["O", 0.8668, 0.7522, 0.7177]]}, "structure_after_r2scan": {"lattice_angstrom": [[11.434, -0.117, 0.108], [-0.117, 11.314, -0.163], [0.108, -0.163, 11.502]], "sites_fractional": [["Ho", 0.9991, 0.1196, 0.4416], ["O", 0.4997, 0.3083, 0.1363], ["O", 0.5958, 0.6523, 0.785], ["Y", 0.4389, 0.191, 0.8213], ["Ho", 0.4056, 0.9698, 0.0254], ["Y", 0.2319, 0.6409, 0.6047], ["Y", 0.142, 0.4136, 0.2385], ["Ho", 0.8088, 0.8879, 0.3804], ["O", 0.0571, 0.5244, 0.9197], ["O", 0.6214, 0.5098, 0.544], ["O", 0.6437, 0.8914, 0.6979], ["Ho", 0.9111, 0.209, 0.1842], ["O", 0.2064, 0.7875, 0.2789], ["Y", 0.5212, 0.7647, 0.6008], ["O", 0.4365, 0.9072, 0.5191], ["Y", 0.9388, 0.2919, 0.7105], ["Ho", 0.12, 0.9375, 0.1831], ["O", 0.0754, 0.2116, 0.592], ["Ho", 0.6688, 0.9892, 0.0759], ["Y", 0.9326, 0.0361, 0.9279], ["O", 0.5635, 0.8262, 0.9937], ["O", 0.3098, 0.3428, 0.3789], ["Y", 0.9179, 0.4822, 0.0503], ["O", 0.5382, 0.5564, 0.0259], ["Y", 0.5931, 0.7065, 0.1491], ["Ho", 0.178, 0.1926, 0.012], ["O", 0.388, 0.645, 0.4886], ["O", 0.1235, 0.7635, 0.5058], ["Y", 0.7161, 0.2099, 0.3985], ["Ho", 0.1973, 0.425, 0.8079], ["Ho", 0.0062, 0.8503, 0.6346], ["O", 0.26, 0.3026, 0.1393], ["Y", 0.7365, 0.0465, 0.6412], ["O", 0.8961, 0.9751, 0.5405], ["Ho", 0.1612, 0.3684, 0.5046], ["Ho", 0.3385, 0.6503, 0.3042], ["O", 0.8279, 0.1408, 0.7982], ["Ho", 0.6553, 0.351, 0.6448], ["O", 0.8029, 0.2425, 0.5649], ["O", 0.4496, 0.784, 0.2378], ["Ho", 0.6727, 0.5105, 0.8855], ["O", 0.2925, 0.0512, 0.8772], ["O", 0.0472, 0.9686, 0.7938], ["O", 0.7538, 0.6032, 0.1921], ["O", 0.6365, 0.7785, 0.4305], ["Y", 0.642, 0.4246, 0.1744], ["Y", 0.0402, 0.6901, 0.3488], ["O", 0.5893, 0.1624, 0.6893], ["O", 0.3087, 0.3075, 0.9062], ["O", 0.5539, 0.0903, 0.9438], ["O", 0.0792, 0.2429, 0.8412], ["O", 0.0591, 0.8141, 0.0324], ["Y", 0.2139, 0.862, 0.8164], ["O", 0.8528, 0.0902, 0.3225], ["O", 0.3048, 0.8054, 0.9752], ["Y", 0.7092, 0.6086, 0.4027], ["Ho", 0.5273, 0.9267, 0.3412], ["O", 0.2719, 0.0597, 0.1245], ["O", 0.1535, 0.5362, 0.4029], ["O", 0.1961, 0.9477, 0.6288], ["O", 0.025, 0.337, 0.0994], ["O", 0.0226, 0.5956, 0.1665], ["O", 0.805, 0.4289, 0.7561], ["O", 0.7486, 0.3874, 0.0112], ["O", 0.8126, 0.894, 0.9739], ["O", 0.8257, 0.6298, 0.938], ["Y", 0.4375, 0.6875, 0.89], ["O", 0.1085, 0.7113, 0.7452], ["Ho", 0.6967, 0.2228, 0.915], ["Ho", 0.3809, 0.4254, 0.0445], ["O", 0.5308, 0.5392, 0.3033], ["Ho", 0.4476, 0.4516, 0.4687], ["O", 0.7714, 0.3276, 0.263], ["Ho", 0.9519, 0.5932, 0.7759], ["O", 0.7072, 0.863, 0.2099], ["O", 0.2917, 0.4543, 0.6255], ["O", 0.8696, 0.7087, 0.433], ["Y", 0.2504, 0.9142, 0.4492], ["O", 0.0425, 0.2858, 0.3508], ["O", 0.0536, 0.4535, 0.6714], ["Y", 0.8835, 0.7647, 0.1007], ["O", 0.2748, 0.5474, 0.1558], ["O", 0.1266, 0.0184, 0.3597], ["O", 0.3007, 0.5523, 0.9126], ["O", 0.5513, 0.2816, 0.4797], ["Y", 0.169, 0.654, 0.0336], ["O", 0.3589, 0.7493, 0.7264], ["O", 0.0308, 0.0821, 0.0842], ["Ho", 0.4662, 0.1115, 0.5423], ["O", 0.3817, 0.0627, 0.3801], ["O", 0.5157, 0.0362, 0.1815], ["Ho", 0.174, 0.1142, 0.7186], ["O", 0.3399, 0.1844, 0.6619], ["O", 0.7929, 0.1354, 0.0483], ["O", 0.5723, 0.3512, 0.8297], ["Y", 0.7235, 0.7922, 0.8303], ["O", 0.6495, 0.0373, 0.4581], ["O", 0.9558, 0.8472, 0.2566], ["Y", 0.3774, 0.1906, 0.2413], ["O", 0.8687, 0.7493, 0.7179]]}, "run_times": ["r²SCAN and HSE06 on the channel's crystal in our DFT code (8 atoms): 8 s on 16 vCPUs (Intel Xeon).", "melt, quench and vibrations of the glass with PET-MAD, 6 runs (100 atoms): 1,617 to 1,989 s each on 4 vCPUs (Intel Xeon).", "r²SCAN relaxation of the glass in our DFT code, 6 runs (100 atoms): 175 to 1,210 s each on 16 vCPUs (Intel Xeon).", "levels of the glass in our DFT code, once with HSE06 and twice with dielectric-dependent PBE0, 6 runs (100 atoms): 200 to 549 s each on 16 vCPUs (AMD EPYC, Intel Xeon).", "melt and quench of the insulator on the channel with PET-MAD, 10 runs (270 atoms): 1,146 to 2,612 s each on 16 vCPUs (AMD EPYC).", "r²SCAN relaxation of the stack in our DFT code, 10 runs (366 atoms): 250 to 717 s each on 16 vCPUs (Intel Xeon)."]}